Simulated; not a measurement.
{"formula": "YVO4", "space_group": "I4_1/amd", "property": "the band gap as a Kohn–Sham gap plus an explicit derivative discontinuity", "method": {"name": "the GLLB-SC potential, starting from the crystal as relaxed in r²SCAN", "program": "GPAW 26.7.0", "run_in": "GLLB-SC", "in_general": "Kuisma and colleagues' potential (2010) models exact exchange, and jumps when an electron is added. It runs self-consistently on the ground state's structure, in any antiferromagnetic order, without spin–orbit coupling. Against measured gaps (Tran and Blaha's list, 2017), at measured cells, ours err by 0.35 eV without bias for 29 common s–p semiconductors. They average 0.8 eV too high for 19 wide-gap insulators, and 0.9 too low for four copper(I) compounds. GPAW gives the levels and the discontinuity, and our own scripts find the band edges. Any check in JDFTx uses pseudopotentials from an atomic solver of our own, since it can't read GPAW's files."}, "values": {"band_gap_in_GLLB-SC_in_eV": 4.96, "excess_of_the_least_direct_gap_over_the_band_gap_in_GLLB-SC_in_eV": 0}, "structure": {"origin_choice": 2, "cell": {"a": 7.129, "c": 6.284}, "sites": [["Y", "4a", 0, 0.75, 0.125], ["V", "4b", 0, 0.25, 0.375], ["O", "16h", 0, 0.066, 0.2014]], "relaxed_in": "r²SCAN", "starting_structure": "a measured one from the Crystallography Open Database"}, "notes_on_the_results": {"notes": ["Band gap in GLLB-SC, by GPAW, on the structure that r²SCAN gave: 4.96 eV, direct, at Γ.", "The Kohn–Sham levels lie 3.87 eV apart, and the derivative discontinuity raises the empty ones by 1.09 eV.", "Band gap in r²SCAN itself, by our DFT code in the ground state: 3.34 eV, direct, at Γ."]}, "run_times": {"this_calculation": ["GPAW, GLLB-SC ground state and band-edge search (12 atoms, 4×4×4 k-mesh): 2.9 min on 16 vCPUs (AMD EPYC)."]}}